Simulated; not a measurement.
{"formula": "LiBa2AsO", "space_group": "P2_1/m", "property": "electric field gradients and quadrupole couplings", "method": {"name": "r²SCAN+rVV10", "program": "dft", "known_error": "In our tests on 74 crystals, 83 quadrupole couplings of various elements lay typically 10% from the measured ones, and within 25% four times in five, though small ones can be far off."}, "notes": ["The gradients are for atoms at rest. Vzz is the tensor's principal value of largest size. A coupling is the size of eQVzz/h, for the isotope's tabulated quadrupole moment Q (Stone, IAEA, INDC(NDS)-0833, 2021). A site's number counts its element's sites in the structure's order.", "The remaining notes are on the crystal's structure and ground state.", "The gap in r²SCAN+rVV10 is typically 20 to 30% too narrow, by our tests."], "caution": "Some of these results are doubtful; see the notes after them.", "values": {"sites": {"Li": {"Vzz_1e21_V_per_m2": 0.43, "asymmetry": 0.78, "isotope": "7Li", "quadrupole_coupling_size_MHz": 0.416, "highest_NQR_line_MHz": 0.228}, "Ba1": {"Vzz_1e21_V_per_m2": -5.17, "asymmetry": 0.94, "isotope": "137Ba", "quadrupole_coupling_size_MHz": 29.5, "highest_NQR_line_MHz": 16.8}, "Ba2": {"Vzz_1e21_V_per_m2": -4.08, "asymmetry": 0.51, "isotope": "137Ba", "quadrupole_coupling_size_MHz": 23.3, "highest_NQR_line_MHz": 12.1}, "As": {"Vzz_1e21_V_per_m2": -3.56, "asymmetry": 0.82, "Vzz_axis": "along b", "isotope": "75As", "quadrupole_coupling_size_MHz": 26.7, "highest_NQR_line_MHz": 14.8}, "O": {"Vzz_1e21_V_per_m2": -2.04, "asymmetry": 0.3, "isotope": "17O", "quadrupole_coupling_size_MHz": 1.26, "highest_NQR_line_MHz": 0.373}}}, "structure": {"cell": {"a": 6.961, "b": 4.332, "c": 8.576, "beta": 107.48}, "sites": [["Li", "2e", 0.0537, 0.25, 0.2497], ["Ba", "2e", 0.6893, 0.25, 0.8867], ["Ba", "2e", 0.7151, 0.25, 0.4601], ["As", "2e", 0.1578, 0.25, 0.8002], ["O", "2e", 0.3322, 0.25, 0.3352]], "relaxed_in": "r²SCAN+rVV10", "starting_structure": "a calculated one from the Alexandria database"}, "ground_state": {"method": "r²SCAN+rVV10", "program": "dft", "energy_above_hull_meV_per_atom": 26, "magnetic_order": "none"}, "notes_on_the_results": {"notes": ["By Löwdin's projections, As's p orbital along the axis of Vzz holds 1.45 electrons, and the two across it 1.39 each on average. These counts move charge from anions to cations, so they compare only between sites with like neighbours, and to about 0.03 electron. In our tests an imbalance of under 0.2 electron followed the gradient poorly.", "Where the asymmetry is near 1, Vzz's sign and axis say little."]}, "run_times": {"this_property": ["r²SCAN+rVV10 single point with electric field gradients (10 atoms, 144 k-points): 34 s on 4 vCPUs (Intel Xeon).", "r²SCAN+rVV10 single point (10 atoms, 144 k-points): 44 s on 4 vCPUs (Intel Xeon).", "Together these used 5.2 vCPU-minutes."]}}